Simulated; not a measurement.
{"material": "amorphous SiO₂/largely crystalline HfO₂ with an oxide layer of 75% Nb and 25% Te", "family": "dipole layers between amorphous silica and largely crystalline hafnia", "design": {"dopant": "Te", "codopant": "Nb", "share": 75}, "added_cations_1e14_per_cm2": {"Nb": 5.44, "Te": 1.81}, "method": "Learned potentials made this structure. NEP89 quenched the two films, and PET-MAD relaxed them, and then, with every mass set to 25 u, melted the middle of the stack at 5000 K, held it at 3200 K for 4.5 ps, cooled it to 1400 K in 9 ps and then to 100 K, and relaxed it. r²SCAN at 500 eV (PAW, Γ point, dipole correction) then relaxed it for up to 12 steps, towards 0.12 eV/Å. Atoms tagged 0 stayed where the potentials put them, and those tagged 2 moved as one body. The undoped stacks' and crystalline oxides' values were calculated beforehand in the DFT code, with the same PAW files. A threshold shift is the vacuum step of a blank, which is the same stack with a layer of HfO₂, less this stack's.", "check_against_measurements": "This method missed its check: for six elements, differences between mean shifts were 0.32 V off, where 0.25 was allowed and predicting no change gives 0.44. That supports a large change's direction, and not its size. The other quantities are unchecked. No measured shift was compared for Nb. No measured shift was compared for Te.", "limits": "There is no silicon channel, gate metal or fixed charge, and the layer was put at the interface by hand. The potentials have no explicit long-range electrostatics. PET-MAD's energies favour large dipoles more than r²SCAN's do, so it probably exaggerates differences between layers. The slab's free faces can set its gap. The melt's height is fixed by an assumed volume for each oxide, which the added thickness mostly repeats.", "note": "This is one small glass. Its step scatters from glass to glass by 0.6 to 1.2 V, depending on the layer, so only the mean of many is a prediction. A state's shares are as the DFT code divides it among the atoms, and another division would give other shares.", "zero_of_the_shifts": "The blank only adds HfO₂ to HfO₂, which should shift nothing, yet its vacuum step lies 0.26 ± 0.05 V from that of the stack with no layer, for an unknown cause. So the zero of these shifts is unsure by about that much, and those from the blank were mostly more negative than the measured ones.", "threshold_shift_of_all_cells_V": {"mean": -0.487, "standard_error": 0.064, "cells": 126, "mean_from_the_stack_with_no_layer": -0.21}, "r2SCAN": {"vacuum_step_hafnia_less_silica_eV": -1.077, "slab_gap_eV": 3.348, "highest_filled_state_shares": {"O": 0.94, "Si": 0.0, "Hf": 0.05, "Te": 0.0, "Nb": 0.01}, "lowest_empty_state_shares": {"O": 0.32, "Si": 0.01, "Hf": 0.04, "Te": 0.02, "Nb": 0.61}, "threshold_shift_V": -0.212, "largest_force_left_eV_per_angstrom": 0.105, "dopants": {"Nb": {"effective_coordination_number": 5.21, "oxygen_bond_angstrom": 1.968, "share_of_its_oxygens_on_Si": 0.2, "share_of_its_oxygens_on_Hf": 0.63}, "Te": {"effective_coordination_number": 3.37, "oxygen_bond_angstrom": 1.937, "share_of_its_oxygens_on_Si": 0.0, "share_of_its_oxygens_on_Hf": 0.33}}, "Si_O_Si_bridges": 44, "oxygens_on_one_Si": 8, "O_O_bonds": 0}, "structure_from_the_learned_potentials": {"cell_angstrom": [10.5, 10.5, 30.0], "elements": "O O O Si O Si Si Si Si O O O Si O O Si O O Si O Si O O Si O Si O Si O Si O O O O O Si O O Si O Si O O O O O O Si O O O O O O O Si O Si Si Si Si O Si O O O O O Si O O O O Hf O Hf Hf O O O O O O O O O Hf Hf O O O Hf O Hf O O O O Hf O Hf O O O Hf O Hf Hf O O O O Hf Hf Hf O Hf Hf O Hf O O O Hf Hf Hf O O O Hf O Hf O O O O O O O O Hf O O O O O O Te O Te O O O O O O O O O O O O Nb O Nb Nb Nb O Nb O Nb", "tags": "101001111001011111000011000010001111110101010010000100011110101101010100221221221222211121211122222122112111212212211112111122121221112121111222111111111111111111111111111", "positions_angstrom": [[7.26, 1.633, 13.314], [8.64, 5.703, 7.648], [2.35, 9.854, 9.179], [5.654, 4.928, 6.838], [6.681, 10.021, 8.947], [5.954, 0.955, 9.274], [0.22, 3.88, 11.789], [7.44, 1.764, 14.947], [1.527, 4.777, 9.37], [6.353, 4.644, 8.284], [8.553, 8.902, 7.529], [1.063, 2.606, 12.325], [1.719, 0.686, 8.629], [8.316, 8.854, 12.068], [8.201, 6.158, 11.941], [9.766, 9.359, 11.523], [2.617, 0.554, 11.947], [10.468, 0.25, 11.961], [2.967, 1.622, 6.06], [2.766, 3.223, 5.749], [8.082, 9.222, 9.027], [2.188, 3.916, 8.118], [7.673, 7.798, 9.788], [1.206, 1.202, 11.53], [8.873, 7.211, 5.501], [7.969, 4.474, 8.495], [9.904, 9.843, 5.489], [2.728, 4.519, 6.702], [9.182, 3.676, 12.231], [0.227, 0.651, 6.03], [0.451, 7.987, 6.87], [4.494, 1.259, 5.566], [6.629, 3.871, 12.032], [9.416, 9.647, 9.923], [8.246, 4.489, 10.026], [2.83, 8.373, 9.411], [1.258, 1.495, 9.939], [6.081, 7.465, 11.889], [8.563, 2.838, 6.107], [4.883, 1.855, 12.31], [8.208, 5.837, 6.077], [6.803, 1.701, 10.504], [2.876, 1.287, 7.654], [4.515, 0.713, 10.0], [8.455, 3.114, 7.72], [5.592, 3.574, 5.973], [0.615, 5.321, 12.374], [9.53, 8.482, 6.316], [0.432, 0.506, 7.645], [6.58, 5.996, 6.03], [1.726, 0.815, 5.367], [9.149, 6.278, 19.296], [4.114, 5.325, 6.964], [0.811, 6.047, 8.656], [7.326, 1.817, 5.691], [7.592, 7.56, 11.396], [9.303, 9.391, 14.566], [4.181, 0.581, 11.596], [4.696, 8.178, 11.613], [1.43, 6.865, 7.404], [6.445, 2.248, 12.047], [1.761, 5.754, 6.253], [8.012, 4.594, 11.604], [0.402, 3.937, 10.169], [8.563, 4.352, 5.421], [1.715, 7.872, 10.473], [5.712, 1.647, 7.805], [4.776, 9.693, 12.179], [5.797, 2.002, 6.234], [0.222, 8.21, 12.34], [2.737, 7.598, 8.035], [9.898, 2.016, 5.726], [8.139, 3.113, 22.819], [9.613, 10.112, 24.204], [9.757, 4.721, 17.192], [9.614, 3.112, 24.204], [1.775, 8.362, 23.1], [4.141, 1.387, 20.759], [0.408, 4.86, 24.571], [2.888, 6.612, 22.816], [6.726, 8.419, 21.028], [5.609, 6.614, 22.622], [8.467, 1.364, 24.632], [3.216, 4.862, 24.63], [8.137, 6.615, 22.82], [0.372, 8.655, 16.489], [5.196, 3.096, 20.561], [9.084, 9.899, 16.61], [0.408, 8.363, 24.574], [0.995, 7.245, 18.644], [5.608, 10.112, 22.623], [2.786, 1.41, 19.111], [6.8, 4.857, 20.863], [0.29, 6.744, 20.477], [0.362, 3.112, 22.616], [5.656, 1.362, 24.579], [2.89, 3.112, 22.815], [8.468, 8.364, 24.632], [4.362, 3.111, 24.206], [8.656, 7.944, 17.379], [7.026, 1.364, 23.108], [3.215, 1.363, 24.629], [4.259, 4.812, 20.775], [8.696, 2.058, 17.745], [7.027, 4.863, 23.106], [6.694, 1.358, 21.035], [5.149, 6.572, 20.52], [0.194, 10.112, 20.367], [0.359, 10.111, 22.617], [8.996, 3.693, 19.834], [0.36, 6.613, 22.617], [8.469, 4.865, 24.631], [5.295, 10.113, 20.539], [7.024, 8.364, 23.109], [1.778, 4.861, 23.1], [1.039, 2.607, 18.648], [1.844, 10.155, 16.568], [7.975, 1.282, 19.446], [9.505, 8.417, 20.688], [4.359, 10.112, 24.207], [6.762, 10.106, 19.086], [4.154, 2.871, 18.705], [1.081, 4.893, 20.866], [7.962, 8.336, 19.371], [1.776, 1.363, 23.1], [9.613, 6.613, 24.203], [4.183, 8.378, 20.702], [5.657, 4.862, 24.576], [1.555, 1.331, 20.888], [4.36, 6.611, 24.206], [5.612, 3.112, 22.622], [5.541, 3.374, 17.265], [1.442, 10.196, 18.73], [1.675, 9.709, 14.606], [3.215, 8.362, 24.628], [1.574, 8.386, 20.849], [0.408, 1.363, 24.571], [3.89, 10.127, 19.014], [7.588, 0.385, 15.769], [1.598, 5.932, 16.526], [0.278, 3.039, 20.436], [2.887, 10.113, 22.816], [8.136, 10.113, 22.82], [5.656, 8.362, 24.581], [3.847, 4.044, 16.313], [9.2, 10.096, 18.775], [2.937, 1.369, 16.77], [2.9, 2.793, 15.185], [3.782, 6.736, 18.918], [2.953, 6.068, 15.277], [9.53, 1.274, 20.693], [9.943, 6.766, 15.25], [6.141, 2.482, 15.623], [6.624, 2.946, 19.033], [2.766, 4.556, 14.115], [6.652, 6.717, 19.143], [0.067, 0.798, 16.473], [2.984, 8.602, 17.152], [8.807, 2.686, 15.212], [4.307, 8.251, 10.036], [1.146, 3.164, 15.687], [6.817, 4.842, 17.457], [10.237, 6.626, 17.068], [2.488, 5.388, 10.559], [0.305, 8.417, 14.43], [2.882, 8.312, 19.02], [7.706, 4.931, 19.153], [1.805, 6.994, 13.987], [1.85, 6.688, 11.921], [3.632, 7.219, 12.352], [10.0, 2.825, 16.68]]}, "structure_after_r2SCAN": {"cell_angstrom": [10.5, 10.5, 30.0], "elements": "O O O Si O Si Si Si Si O O O Si O O Si O O Si O Si O O Si O Si O Si O Si O O O O O Si O O Si O Si O O O O O O Si O O O O O O O Si O Si Si Si Si O Si O O O O O Si O O O O Hf O Hf Hf O O O O O O O O O Hf Hf O O O Hf O Hf O O O O Hf O Hf O O O Hf O Hf Hf O O O O Hf Hf Hf O Hf Hf O Hf O O O Hf Hf Hf O O O Hf O Hf O O O O O O O O Hf O O O O O O Te O Te O O O O O O O O O O O O Nb O Nb Nb Nb O Nb O Nb", "tags": "101001111001011111000011000010001111110101010010000100011110101101010100221221221222211121211122222122112111212212211112111122121221112121111222111111111111111111111111111", "positions_angstrom": [[7.236, 1.704, 13.24], [8.64, 5.703, 7.648], [2.296, 9.839, 9.207], [5.654, 4.928, 6.838], [6.681, 10.021, 8.947], [5.942, 0.949, 9.265], [0.173, 3.932, 11.77], [7.392, 1.929, 14.86], [1.521, 4.77, 9.371], [6.353, 4.644, 8.284], [8.553, 8.902, 7.529], [1.06, 2.681, 12.304], [1.719, 0.686, 8.629], [8.263, 8.951, 12.016], [8.191, 6.202, 11.948], [9.718, 9.46, 11.483], [2.586, 0.603, 11.927], [10.416, 0.358, 11.911], [2.967, 1.622, 6.06], [2.766, 3.223, 5.749], [8.082, 9.222, 9.027], [2.188, 3.916, 8.118], [7.705, 7.794, 9.778], [1.189, 1.272, 11.507], [8.873, 7.211, 5.501], [7.969, 4.474, 8.495], [9.904, 9.843, 5.489], [2.728, 4.519, 6.702], [9.144, 3.705, 12.218], [0.227, 0.651, 6.03], [0.451, 7.987, 6.87], [4.494, 1.259, 5.566], [6.583, 3.932, 11.984], [9.403, 9.71, 9.883], [8.242, 4.531, 10.023], [2.83, 8.37, 9.414], [1.275, 1.544, 9.912], [6.091, 7.524, 11.874], [8.563, 2.838, 6.107], [4.85, 1.895, 12.262], [8.208, 5.837, 6.077], [6.775, 1.744, 10.466], [2.876, 1.287, 7.654], [4.504, 0.691, 9.988], [8.455, 3.114, 7.72], [5.592, 3.574, 5.973], [0.534, 5.387, 12.35], [9.53, 8.482, 6.316], [0.432, 0.506, 7.645], [6.58, 5.996, 6.03], [1.726, 0.815, 5.367], [8.991, 6.497, 19.148], [4.114, 5.325, 6.964], [0.811, 6.047, 8.656], [7.326, 1.817, 5.691], [7.599, 7.604, 11.389], [9.248, 9.619, 14.414], [4.151, 0.602, 11.582], [4.687, 8.196, 11.613], [1.43, 6.865, 7.404], [6.404, 2.308, 11.989], [1.761, 5.754, 6.253], [7.986, 4.642, 11.597], [0.357, 3.962, 10.149], [8.563, 4.352, 5.421], [1.758, 7.818, 10.493], [5.712, 1.647, 7.805], [4.711, 9.71, 12.191], [5.797, 2.002, 6.234], [0.166, 8.315, 12.249], [2.737, 7.598, 8.035], [9.898, 2.016, 5.726], [7.939, 3.369, 22.633], [9.413, 10.368, 24.018], [9.668, 4.947, 17.048], [9.415, 3.368, 24.018], [1.576, 8.618, 22.915], [3.957, 1.643, 20.59], [0.209, 5.116, 24.386], [2.689, 6.868, 22.63], [6.544, 8.664, 20.834], [5.41, 6.87, 22.436], [8.268, 1.619, 24.446], [3.017, 5.118, 24.444], [7.937, 6.871, 22.634], [0.312, 8.859, 16.338], [5.028, 3.352, 20.375], [9.026, 10.068, 16.461], [0.208, 8.618, 24.389], [0.858, 7.477, 18.487], [5.409, 10.368, 22.437], [2.637, 1.654, 18.944], [6.621, 5.106, 20.677], [0.121, 6.986, 20.304], [0.162, 3.367, 22.43], [5.457, 1.617, 24.393], [2.691, 3.368, 22.63], [8.268, 8.62, 24.447], [4.163, 3.367, 24.02], [8.56, 8.144, 17.22], [6.826, 1.619, 22.922], [3.016, 1.619, 24.443], [4.085, 5.065, 20.578], [8.596, 2.344, 17.616], [6.828, 5.119, 22.92], [6.514, 1.612, 20.837], [4.985, 6.819, 20.333], [0.036, 10.354, 20.187], [0.16, 10.367, 22.431], [8.824, 3.937, 19.69], [0.16, 6.868, 22.431], [8.269, 5.12, 24.446], [5.138, 10.373, 20.349], [6.824, 8.619, 22.923], [1.578, 5.116, 22.915], [0.854, 2.847, 18.438], [1.766, 10.378, 16.381], [7.823, 1.524, 19.268], [9.334, 8.662, 20.506], [4.16, 10.367, 24.021], [6.614, 10.345, 18.904], [4.01, 3.096, 18.512], [0.903, 5.134, 20.688], [7.802, 8.573, 19.195], [1.577, 1.618, 22.914], [9.413, 6.868, 24.018], [4.004, 8.64, 20.512], [5.457, 5.117, 24.39], [1.382, 1.593, 20.694], [4.16, 6.866, 24.02], [5.412, 3.367, 22.436], [5.419, 3.592, 17.076], [1.314, 10.432, 18.56], [1.599, 9.93, 14.443], [3.015, 8.618, 24.442], [1.399, 8.639, 20.676], [0.208, 1.619, 24.386], [3.762, 10.395, 18.813], [7.505, 0.569, 15.711], [1.515, 6.122, 16.401], [0.104, 3.292, 20.256], [2.688, 10.368, 22.631], [7.937, 10.369, 22.634], [5.456, 8.618, 24.396], [3.723, 4.272, 16.125], [9.059, 10.334, 18.602], [2.839, 1.616, 16.527], [2.787, 3.029, 14.969], [3.631, 6.976, 18.737], [2.922, 6.29, 15.223], [9.366, 1.517, 20.513], [9.861, 6.978, 15.091], [6.078, 2.678, 15.479], [6.476, 3.2, 18.848], [2.714, 4.856, 13.956], [6.496, 6.954, 18.956], [-0.02, 1.01, 16.346], [2.89, 8.828, 16.987], [8.749, 2.854, 15.095], [4.31, 8.277, 10.032], [1.047, 3.411, 15.472], [6.67, 5.08, 17.259], [10.152, 6.822, 16.909], [2.487, 5.326, 10.578], [0.237, 8.613, 14.281], [2.745, 8.564, 18.856], [7.538, 5.168, 18.971], [1.785, 7.22, 13.928], [1.885, 6.653, 11.938], [3.677, 7.18, 12.346], [9.95, 3.022, 16.567]]}, "run_times": ["melt and quench of 2 cells with the learned potential PET-MAD, 64 runs (171 atoms): 3,088 to 7,959 s each on 4 vCPUs (AMD EPYC, Intel Xeon).", "r²SCAN relaxation, 128 runs (171 atoms): 127 to 1,144 s each on 16 vCPUs (AMD EPYC, Intel Xeon).", "HSE06 single point, 4 runs (171 atoms): 452 to 833 s each on 16 vCPUs (AMD EPYC, Intel Xeon)."]}